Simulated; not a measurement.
{"formula": "Ta2Nb3In", "space_group": "P4/mmm", "property": "relaxed structure and formation energy", "method": {"name": "r²SCAN", "program": "dft", "known_error": "On alloys and other crystals with few anions or none in our tests, it missed measured formation enthalpies by 0.05 eV per atom and volumes by 1.5% on average. Its competing phases and elements may have used any of our builds. Put on one zero, their energies agreed within 0.13 meV per atom in nine of ten, but about one magnetic run in fifty ended in another state."}, "notes": ["A learned potential took the relaxation's first steps, and DFT finished it. No distortion of lower symmetry was looked for, except any that an order of spins or orbitals brings, so the crystal may be unstable against one.", "The values with spin–orbit coupling rest on a further run, with no atom moved. All the others leave it out.", "The hull is built from a list of measured and predicted phases of these elements, in the same method. Most of those were relaxed by a learned potential and then loosely by DFT, which in a few left the potential's cell as it was.", "In our tests the cohesive energies of 22 transition metals missed by 0.4 eV per atom on average, and a compound carries its elements' errors in proportion.", "The states at the Fermi level are averaged over about 0.1 eV.", "A label such as Nb1 counts that element's sites, in the structure's order.", "The formation energy is relative to bcc Ta, bcc Nb and tetragonal In.", "Our list of phases has no other structure of this formula, so none was compared."], "structure": {"cell": {"a": 3.413, "c": 9.554}, "sites": [["Ta", "2g", 0, 0, 0.1685], ["Nb", "1c", 0.5, 0.5, 0], ["Nb", "2h", 0.5, 0.5, 0.3232], ["In", "1b", 0, 0, 0.5]], "relaxed_in": "r²SCAN", "before_relaxation": {"source": "a calculated one from the Alexandria database", "space_group": "P4/mmm", "cell": {"a": 3.42, "c": 9.631}, "sites": [["Ta", "2g", 0, 0, 0.1682], ["Nb", "1c", 0.5, 0.5, 0], ["Nb", "2h", 0.5, 0.5, 0.3235], ["In", "1b", 0, 0, 0.5]]}}, "values": {"formation_energy_eV_per_atom": -0.031, "energy_above_hull_meV_per_atom": 29, "cohesive_energy_eV_per_atom": 6.3, "band_gap_eV": 0.0, "states_at_fermi_level_per_eV_per_atom": 0.77, "unenhanced_sommerfeld_coefficient_mJ_per_K2_per_mol_of_atoms": 1.82, "density_g_per_cm3": 11.27, "volume_Å3_per_atom": 18.55, "magnetic_order": "none", "formation_energy_with_spin_orbit_eV_per_atom": -0.035, "band_gap_with_spin_orbit_eV": 0.0, "states_at_fermi_level_with_spin_orbit_per_eV_per_atom": 0.77, "dimensions_of_bonding": 3, "is_polar": false, "nearest_neighbours_Å": {"Ta–Nb": 2.83, "Nb–In": 2.95}, "neighbours": {"Ta": "8 Nb (4 at 2.83 and 4 at 2.90 Å), 1 In at 3.17 Å and 5 Ta (1 at 3.22 and 4 at 3.41 Å)", "Nb1": "8 Ta at 2.90 Å and 6 Nb (2 at 3.09 and 4 at 3.41 Å)", "Nb2": "4 Ta at 2.83 Å, 4 In at 2.95 Å and 6 Nb (1 at 3.09, 1 at 3.38 and 4 at 3.41 Å)", "In": "8 Nb at 2.95 Å, 2 Ta at 3.17 Å and 4 In at 3.41 Å"}, "lowest_mixture_of_other_formulas": [{"formula": "Nb3In", "space_group": "P4/mmm", "share_of_atoms": 0.667, "formation_energy_eV_per_atom": -0.085, "structure_is_from": "Alexandria"}, {"formula": "Ta", "space_group": "P-42_1m", "share_of_atoms": 0.333, "formation_energy_eV_per_atom": -0.01, "lies_below_the_elements_reference": true, "structure_is_from": "the Materials Project"}], "energy_above_that_mixture_meV_per_atom": 29}, "notes_on_the_results": {"notes": ["No lower state came from starting with parallel or opposed spins."]}, "run_times": {"relaxation_and_ground_state": ["The learned potential PET-MAD, first guess at the structure, which DFT may not use (6 atoms): 14 s on 4 vCPUs (AMD EPYC).", "r²SCAN single point, 12 runs: from 6 s (6 atoms, 288 k-points, light settings) to 19 s (12 atoms, 150 k-points, spin-polarised, light settings) on 4 vCPUs (AMD EPYC), summing to 2.2 min.", "r²SCAN relaxation (6 atoms, 324 k-points, 5 steps): 12 s on 4 vCPUs (AMD EPYC).", "r²SCAN single point with band energies (6 atoms, 384 k-points, bands at 205 k-points): 14 s on 4 vCPUs (AMD EPYC).", "r²SCAN single point with density of states (6 atoms, 144 k-points, 1,152-point k-mesh for the density of states): 10 s on 4 vCPUs (AMD EPYC).", "r²SCAN+SOC single point with density of states (6 atoms, 144 k-points, 1,152-point k-mesh for the density of states): 12 s on 16 vCPUs (AMD EPYC).", "Together these used 15 vCPU-minutes."]}}